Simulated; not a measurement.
{"title": "A matched pair for the selective deposition of Al₂O₃: AlMe₂(OiPr), with SiMe₂(NMe₂)₂ as the inhibitor, on Ru(0001) and on Al₂O₃", "precursor": "AlMe₂(OiPr) [isopropoxodimethylaluminium]", "inhibitor": "SiMe₂(NMe₂)₂ [bis(dimethylamino)dimethylsilane]", "co-reactant": "H₂O [water]", "series": ["Selective deposition: each precursor, after SiMe₂(NMe₂)₂ [bis(dimethylamino)dimethylsilane], on two surfaces. The first is bare Ru(0001), and the second is amorphous Al₂O₃ with 7.2 OH per nm²", "Selective deposition: AlMe₂(OiPr) [isopropoxodimethylaluminium], after each inhibitor, on two surfaces. The first is bare Ru(0001), and the second is amorphous Al₂O₃ with 7.2 OH per nm²"], "method": "Plane-wave PAW DFT, on periodic slabs. Learned potentials quenched any glass and proposed the poses and paths, and r²SCAN+rVV10 refined the lowest, so it gives the structures, bond lengths and charges. The other functionals' energies are single points on those structures, with hybrids only where the slab has a gap. A lower pose or path may exist, and only a few sorts of first reaction were searched. On a layer those were up to three sorts at what is left of the surface, and one attack on the inhibitor.", "known_errors": "Such calculations failed our test of whether they predict a measured selectivity. A kinetic rule, which we fixed beforehand, turned their energies into a call of growth on one surface, on the other, or with no selectivity. It was right for 22 of 50 published cases (44%), where always saying “no selectivity” is right for 25. Of the 25 selective cases it got 6 and had 3 backwards, and it called 9 of the other 25 selective. Where all the functionals agreed it was right for 19 of 38. On 24 further cases it got 11, as does that same guess. This tests the slabs, the energies and that rule together, and says nothing of any one energy's accuracy. The simpler comparisons of rates that are given here weren't tested themselves, and neither they nor the methods' agreement should be read as a forecast of whether or where a film grows. Each surface is one small, ideal patch, which is taken to stay as it is. A rate is that of the most reactive site that was found, however scarce, so a face with few such sites can seem as reactive as one with many. Steps, grain boundaries, dirt, later reactions, the precursor's decomposition in the gas and the growth of nuclei are left out, so a ratio of first steps' rates isn't a film's selectivity. This method's transition states missed our check against measurements: r²SCAN+rVV10 put 18 of 19, mostly of small molecules on silicon and metals, lower against the gas than experiments do, and was off by 0.38 eV on average (76% of their mean size, or 3.7 decades in a rate at 250 °C), and rev-vdW-DF2 by 0.30 eV (59%). A second check judged r²SCAN+rVV10's mean errors by pass marks that we fixed beforehand. Its measurements are mostly of small molecules, and its desorptions mostly of weakly bound ones, near 200 K. The 55 free-energy barriers to desorption from metals were 22% off, mostly too high, which passes, but is no better than guessing one value for all (rev-vdW-DF2 was 30% off, mostly too low, and misses). Without Au and Ag r²SCAN+rVV10's error is 32%, which would miss. The 31 on bare oxides and graphite were 18% off, which passes (rev-vdW-DF2 was 29% off, and misses). The 20 prefactors of desorption were 1.5 decades off, mostly too high, which only just passes, but is no better than guessing one value for all. The 16 free-energy barriers to a first reaction on metals were 26% off, mostly too low, which misses (rev-vdW-DF2 was 26% off, mostly too low, and misses). The 14 free-energy barriers to a layer's decomposition on metals were 51% off, mostly too high, which misses, and is no better than guessing one value for all (rev-vdW-DF2 was 50% off, and misses). The worst was four times too high, in a perfect layer that left its fragments no free site, and 3 more layers gave no value. The 10 chances that a precursor reacts at a collision were 4.2 decades off, too high in 8, which misses, and is no better than guessing one value for all (rev-vdW-DF2 was 4.0 decades off, too high in 8, and misses). About half of those references are our estimates from the dose that saturates a face, whereas the calculation is for its best site. The 12 chances that H₂ or CH₄ reacts at a collision with a metal were 1.6 decades off, too high in 12, which passes (rev-vdW-DF2 was 1.0 decades off, too high in 10, and passes). The 43 full layers' densities were 27% off, which misses. On metals the outcome was right for 42 of 43 molecules that react on heating, and 18 of 27 that leave whole, which misses. Another 5 of its slowest cases hadn't ended. No rate was checked for a precursor of Mo, Ru or Hf, on a native oxide, or for any precursor on a layer. The Al₂O₃ slab isn't in its lowest form. The values here count from the slab as it was prepared, unless they say otherwise.", "definitions": "Energies are electronic ones, in eV, with no zero-point term. A binding energy, a top and a reaction energy count from the surface and the molecule apart, and are negative where they lie lower. A reaction's top is its highest saddle, or what stands in for one, and its products may lie higher still. Its barrier is that top above the whole molecule's bound state, as it's given. No barrier was searched between that state and the gas or a path's start, so the desorption barrier is taken as the binding's size. A reaction's values are those of the site where its path was followed, and its product may lie lower at another. A table of the fastest reaction's rates takes each method's own fastest at each temperature. But on a layer each reaction's way in from the gas was followed too, and gives the top where it's the harder step. A layer's loss counts from the intact layer, with any co-reactant apart. It's that of one of the better-held molecules, so a weaker one may go sooner, and the last ones later. A method that has no value for it is given r²SCAN+rVV10's in the fates. Those and the uptakes are a freshly dosed layer's, before any co-reactant. A star marks what is bound to the surface, and ·H a molecule or ligand that has taken up a hydrogen.", "rates": {"about": "Rates are by transition-state theory, from each named method's energies on r²SCAN+rVV10's structures, with a value for each temperature. The spread is the range of the methods' logarithms. rev-vdW-DF2 and optB88-vdW are close kin, so their agreement shows little. Gases are ideal, with their translation, rigid rotation, symmetry number and spin. Calculated vibrations are r²SCAN+rVV10's harmonic ones, of the whole molecule and of the surface's light atoms that it engages. A small imaginary one counts as real, and any under 50 cm⁻¹ is raised to that. Estimated vibrations come from a rule of ours, which turns a gas's rigid motions into soft vibrations and is fitted to calculated ones, so their prefactors are only typical ones. On 919 calculated states, most of them outside that fit, it misses the free energy's thermal part by 12% on average (about 13-fold in a rate at 280 °C), and by far more with bulky ligands, so it's shifted to match a like calculated state where there is one. For a bulky precursor that is bonded or reacting on an insulator's layer, that shift instead comes from fits of ours to how tightly its structure is held, made on about 4,000 calculated states. With each face left out in turn, they miss those states' thermal part by 5% on average (about threefold in a rate at 250 °C). They're less sure in the most crowded states, and at a top that is no saddle. On a conductor's layer the same fits are used, and are less sure, since they were made on insulators. They're corrected there by half of their mean miss on the clean face, for that precursor or else for others. Every site is taken to cover 0.2 nm², to match the calculated one, to ignore its neighbours and to trap each molecule that strikes it while it's empty. Desorption follows from that by detailed balance. “At once” marks a constant over kT/h, about 10¹³ s⁻¹, where this theory fails and no spread is given. A reaction's rate is how fast an unreacted site is converted for good, if that were its only reaction. A product can fall back until its by-product leaves, or until a further step uses it up, which is assumed to take a second. Only the time that a site spends unreacted is counted, so a rate can exceed that step's. A reaction with no barrier, whose product lies below the bound molecule, is taken straight from the gas, with no wait as that molecule, so its rate is an upper limit. A layer's group that leaves as a molecule counts as lost only once it's in the gas. An H atom that splits off an arriving molecule on a metal is assumed not to return. The rate includes the wait for a molecule, so it can't exceed the collisions, and methods that all reach that limit may still differ on the barrier. Tunnelling, other conformers and a weakly bound molecule's free gliding are left out, so the spread isn't the whole error. These are single steps on an ideal face, and not rates of growth.", "celsius": [150, 250, 350], "pressures_Pa": {"precursor": 10, "inhibitor": 100, "co-reactant": 100}}, "surfaces": {"Ru(0001)": {"is": "bare Ru(0001)", "work_function_eV": {"r²SCAN+rVV10": 5.15}}, "Al₂O₃": {"is": "amorphous Al₂O₃ with 7.2 OH per nm²", "note": "This is one patch of 1.1 nm² of one glass, whose sites differ from each other and from other patches'.", "slab's_band_edges_from_the_vacuum_eV": {"r²SCAN+rVV10": {"highest_filled": -6.72, "lowest_empty": -2.14}, "HSE06-D3(BJ)": {"highest_filled": -7.6, "lowest_empty": -1.92}}}}, "precursor_on_the_clean_surfaces": {"Ru(0001)": {"whole_molecule": {"held_by": "3 bonds between its Al and the face's Ru, 1 bond between its O and the face's Ru and 2 bonds between its C and the face's Ru", "shortest_distances_Å": {"its Al to the face's Ru": 2.53, "its O to the face's Ru": 2.18, "its C to the face's Ru": 2.53}, "its_most_stretched_bond": "Al–O, by 4%", "bader_charge_of_the_bound_molecule_e": 0.25, "binding_energy_eV": {"r²SCAN+rVV10": -2.57, "rev-vdW-DF2": -2.02, "optB88-vdW": -1.97, "spread": "0.60 eV (23%)"}, "vibrations": "calculated", "desorption": {"log10_prefactor_per_second_at_250_C": 20.0, "log10_rate_constant_per_second": {"r²SCAN+rVV10": [-10.5, -4.7, -0.7], "rev-vdW-DF2": [-3.9, 0.7, 3.7], "optB88-vdW": [-3.4, 1.1, 4.1], "spread": [7.1, 5.8, 4.8]}}}, "fastest_reaction_by_r²SCAN+rVV10_at_250_C": {"equation": "AlMe₂(OiPr) → AlMe(OiPr)* + Me*", "doubts": ["Some of these results are doubtful; see the notes after them."], "sort": "scission of its Al–Me bond", "bader_charge_of_the_gas's_atoms_at_its_end_e": 0.3, "reaction_energy_eV": {"r²SCAN+rVV10": -3.15, "rev-vdW-DF2": -2.71, "optB88-vdW": -2.61, "spread": "0.54 eV (17%)"}, "vibrations": "calculated", "notes_on_the_results": {"doubts": ["No barrier was found on the path to its product, so its rate is an upper limit.", "Its reaction energy is that of a lower form of the product, to which no way was calculated."]}}, "other_reactions": [{"equation": "AlMe₂(OiPr) → C₅H₁₂AlO* + H*, by C–H scission", "notes_on_the_results": {"doubts": ["No path was found."]}}]}, "Al₂O₃": {"cell": "1.11 nm², 111 atoms before the gas, 1×1 k-points and 540 eV", "doubts": ["Some of these results are doubtful; see the notes after them."], "whole_molecule": {"held_by": "1 bond between its O and the face's Al and 1 bond between its Al and the face's O", "shortest_distances_Å": {"its O to the face's Al": 1.88, "its Al to the face's O": 1.89}, "its_most_stretched_bond": "Al–O, by 11%", "bader_charge_of_the_bound_molecule_e": 0.01, "binding_energy_eV": {"r²SCAN+rVV10": -2.67, "rev-vdW-DF2": -2.31, "optB88-vdW": -2.59, "HSE06-D3(BJ)": -2.67, "ωB97M-V": -2.74, "spread": "0.43 eV (16%)"}, "vibrations": "calculated", "desorption": {"log10_prefactor_per_second_at_250_C": 21.2, "log10_rate_constant_per_second": {"r²SCAN+rVV10": [-8.7, -3.0, 0.9], "rev-vdW-DF2": [-4.4, 0.5, 3.8], "optB88-vdW": [-7.8, -2.2, 1.5], "HSE06-D3(BJ)": [-8.7, -3.0, 0.9], "ωB97M-V": [-9.6, -3.7, 0.3], "spread": [5.2, 4.2, 3.5]}}}, "fastest_reaction_by_r²SCAN+rVV10_at_250_C": {"equation": "O–H* + AlMe₂(OiPr) → O–AlMe₂* + iPrOH", "doubts": ["Some of these results are doubtful; see the notes after them."], "sort": "exchange of its OiPr with the face's O–H", "lengths_at_its_top_Å": {"O–H, parting": 1.25, "H–O, forming": 1.18, "Al–O, forming": 1.83}, "reaction_energy_with_the_by_product_in_the_gas_eV": {"r²SCAN+rVV10": -1.79, "rev-vdW-DF2": -1.56, "optB88-vdW": -1.71, "HSE06-D3(BJ)": -1.85, "ωB97M-V": -1.8, "spread": "0.29 eV (16%)"}, "desorption_barrier_of_the_by_product_eV": {"r²SCAN+rVV10": 0.62, "rev-vdW-DF2": 0.61, "optB88-vdW": 0.71, "HSE06-D3(BJ)": 0.56, "ωB97M-V": 0.56, "spread": "0.15 eV (24%)"}, "vibrations": "calculated and estimated", "log10_prefactor_per_second_at_250_C": 13.7, "notes_on_the_results": {"doubts": ["A neighbouring proton served, and at the path's end its group hasn't got the reacting group's own in return.", "Its top has no imaginary vibration among the atoms that were moved, so it's very flat, or needs more of the face to move."]}}, "other_reactions": [{"equation": "AlMe₂(OiPr) → AlC₅H₁₃O(H)*, with what it took from the face in brackets", "r²SCAN+rVV10": {"reaction_energy_eV": -2.57}, "notes_on_the_results": {"doubts": ["No barrier was found.", "At 250 °C its product mostly falls back."]}}, {"equation": "O–H* + AlMe₂(OiPr) → O–AlMe(OiPr)* + CH₄", "r²SCAN+rVV10": {"reaction_energy_with_the_by_product_in_the_gas_eV": -3.25}}], "notes_on_the_results": {"doubts": ["One of the face's protons moved to, or well towards, another atom under the bound molecule. The binding includes that, and no barrier to it was searched for."]}}}, "inhibitor_on_the_clean_surfaces": {"Ru(0001)": {"whole_molecule": {"held_by": "2 bonds between its N and the face's Ru", "shortest_distances_Å": {"its N to the face's Ru": 2.3}, "its_most_stretched_bond": "Si–N, by 4%", "bader_charge_of_the_bound_molecule_e": 0.05, "binding_energy_eV": {"r²SCAN+rVV10": -2.08, "rev-vdW-DF2": -1.63, "optB88-vdW": -1.66, "spread": "0.45 eV (22%)"}, "vibrations": "calculated", "desorption": {"log10_prefactor_per_second_at_250_C": 20.5, "log10_rate_constant_per_second": {"r²SCAN+rVV10": [-3.6, 1.0, 4.1], "rev-vdW-DF2": [1.7, 5.3, 7.8], "optB88-vdW": [1.4, 5.0, 7.5], "spread": [5.3, 4.3, 3.7]}}}, "fastest_reaction_by_r²SCAN+rVV10_at_250_C": {"equation": "SiMe₂(NMe₂)₂ → C₆H₁₇N₂Si* + H*, by C–H scission", "doubts": ["Some of these results are doubtful; see the notes after them."], "sort": "scission of one of its C–H bonds", "lengths_at_its_top_Å": {"C–H, parting": 1.42}, "bader_charge_of_the_gas's_atoms_at_its_end_e": -0.55, "reaction_energy_eV": {"r²SCAN+rVV10": -2.75, "rev-vdW-DF2": -2.23, "optB88-vdW": -2.15, "spread": "0.60 eV (22%)"}, "vibrations": "calculated", "log10_prefactor_per_second_at_250_C": 12.3, "notes_on_the_results": {"doubts": ["Its reaction energy is that of a lower form of the product, to which no way was calculated."]}}, "other_reactions": [{"equation": "SiMe₂(NMe₂)₂ → SiMe₂(NMe₂)* + NMe₂*", "r²SCAN+rVV10": {"reaction_energy_eV": -2.41}, "notes_on_the_results": {"doubts": ["At 250 °C its product mostly falls back."]}}]}, "Al₂O₃": {"cell": "1.11 nm², 111 atoms before the gas, 1×1 k-points and 540 eV", "whole_molecule": {"held_by": "1 bond between its N and the face's Al and 1 hydrogen bond between its N and the face's H", "shortest_distances_Å": {"its N to the face's Al": 2.14, "its N to the face's H": 1.72}, "its_most_stretched_bond": "Si–N, by 6%", "bader_charge_of_the_bound_molecule_e": 0.06, "binding_energy_eV": {"r²SCAN+rVV10": -1.41, "rev-vdW-DF2": -1.26, "optB88-vdW": -1.57, "HSE06-D3(BJ)": -1.4, "ωB97M-V": -1.52, "spread": "0.31 eV (22%)"}, "vibrations": "calculated", "desorption": {"log10_prefactor_per_second_at_250_C": 21.1, "log10_rate_constant_per_second": {"r²SCAN+rVV10": [6.0, 8.9, 10.8], "rev-vdW-DF2": [7.7, 10.3, 12.0], "optB88-vdW": [4.1, 7.4, 9.6], "HSE06-D3(BJ)": [6.1, 9.0, 10.9], "ωB97M-V": [4.6, 7.8, 9.9], "spread": [3.6, 2.9, 2.4]}}}, "fastest_reaction_by_r²SCAN+rVV10_at_250_C": {"equation": "O–H* + SiMe₂(NMe₂)₂ → O–SiMe₂(NMe₂)* + HNMe₂", "sort": "exchange of its NMe₂ with the face's O–H", "lengths_at_its_top_Å": {"O–H, parting": 1.28, "H–N, forming": 1.19, "Si–O, forming": 2.71}, "desorption_barrier_of_the_by_product_eV": {"r²SCAN+rVV10": 0.49, "rev-vdW-DF2": 0.39, "optB88-vdW": 0.53, "HSE06-D3(BJ)": 0.47, "ωB97M-V": 0.49, "spread": "0.14 eV (29%)"}, "vibrations": "calculated", "log10_prefactor_per_second_at_250_C": 11.7}, "other_reactions": [{"equation": "SiMe₂(NMe₂)₂ → SiMe₂(NMe₂)* + NMe₂*, with one of the face's OH pulled off it and onto the Si in the product's settled form, so that the unit has no bond to the face", "doubts": ["Some of these results are doubtful; see the notes after them."], "r²SCAN+rVV10": {"reaction_energy_eV": -1.44}, "notes_on_the_results": {"doubts": ["One of its bonds parts where no saddle was located, so its saddle is that of another stage.", "Its product is a neutral SiC₄H₁₃NO with no bond to the face, which could desorb. That wasn't calculated, so its rate isn't that of anything's staying, and leaves out any escape before that product falls back.", "Its reaction energy is that of a lower form of the product, to which no way was calculated."]}}]}}, "inhibitor_layers": {"Ru(0001)": {"form": "a layer of SiC₆H₁₇N₂ from SiMe₂(NMe₂)₂, held by C–Ru and N–Ru bonds (SiMe₂(NMe₂)₂ → SiC₆H₁₇N₂* + ½ H₂)", "molecules_in_the_cell": 3, "molecules_per_nm2": 1.9, "height_Å": 5.5, "bonds_to_the_face": {"C–Ru": {"for_each_molecule": 1.7, "mean_Å": 2.22}, "N–Ru": {"for_each_molecule": 1.3, "mean_Å": 2.29}}, "share_of_the_face_hidden_from_above": 0.93, "widest_opening_from_above_Å": 1.3, "widest_opening_with_one_missing_Å": 5.4, "energy_of_adding_the_first_eV": {"r²SCAN+rVV10": -2.2, "rev-vdW-DF2": -1.79, "optB88-vdW": -1.77, "spread": "0.43 eV (20%)"}, "loss_by_heat": {"equation": "C₆H₁₇N₂Si* → CH₂* + C₅H₁₅N₂Si*", "doubts": ["Only the scission of one of each molecule's Si–C bonds was searched. Its other bonds may part far sooner.", "Some of these results are doubtful; see the notes after them."], "reaction_energy_eV": {"r²SCAN+rVV10": -0.59, "rev-vdW-DF2": -0.53, "optB88-vdW": -0.32, "spread": "0.27 eV (46%)"}, "vibrations": "calculated and estimated", "log10_rate_of_crossing_its_top_per_molecule_per_second": {"r²SCAN+rVV10": [10.8, 11.1, 11.4], "rev-vdW-DF2": [10.8, 11.2, 11.4], "optB88-vdW": [8.9, 9.6, 10.1], "spread": [1.9, 1.6, 1.3]}, "notes_on_the_results": {"doubts": ["By r²SCAN+rVV10 at 250 °C its product mostly falls back, so its rate of crossing is an upper limit on its decomposing by this path.", "In C₆H₁₇N₂Si* → CH₂* + C₅H₁₅N₂Si* nothing was followed to the gas. Its products were reached by no joined path, and may still lie far above their lowest places. So the molecule may decompose nearly as fast as it crosses that top.", "Its reaction energy is that of a lower form of the product, to which no way was calculated."]}}, "loss_by_H₂O": {"equation": "C₆H₁₇N₂Si* + H₂O → SiMe₂(NMe₂)₂ + OH*", "doubts": ["Some of these results are doubtful; see the notes after them."], "reaction_energy_with_the_by_product_in_the_gas_eV": {"r²SCAN+rVV10": 0.78, "rev-vdW-DF2": 0.56, "optB88-vdW": 0.63, "spread": "0.22 eV (28%)"}, "vibrations": "calculated", "log10_rate_per_molecule_per_second": {"r²SCAN+rVV10": [-1.4, -0.7, -0.3], "rev-vdW-DF2": [-3.0, -2.0, -1.3], "optB88-vdW": [-2.7, -1.8, -1.1], "spread": [1.6, 1.3, 1.0]}, "notes_on_the_results": {"doubts": ["The layer is crowded, in that its weakest molecule gains 1.4 eV less than a lone one in r²SCAN+rVV10. Any one molecule's loss can relieve that, so a fast loss may only thin the layer."]}}}, "Al₂O₃": {"form": "a layer of SiC₄H₁₂N from SiMe₂(NMe₂)₂, held by Si–O bonds, in place of some of the face's H (SiMe₂(NMe₂)₂ + H* → SiC₄H₁₂N* + C₂H₇N)", "molecules_in_the_cell": 2, "molecules_per_nm2": 1.8, "height_Å": 3.6, "bonds_to_the_face": {"Si–O": {"for_each_molecule": 1.0, "mean_Å": 1.65}}, "hydrogen_bonds": {"the face's O–H to its N": {"for_each_molecule": 1.0, "mean_Å": 2.12}}, "share_of_the_face_hidden_from_above": 0.73, "widest_opening_from_above_Å": 3.0, "widest_opening_with_one_missing_Å": 7.0, "face's_protons_left_in_the_cell": {"O–H": 6}, "energy_of_adding_the_first_eV": {"r²SCAN+rVV10": -1.49, "rev-vdW-DF2": -1.36, "optB88-vdW": -1.55, "HSE06-D3(BJ)": -1.55, "ωB97M-V": -1.46, "spread": "0.19 eV (13%)"}, "loss_by_heat": {"equation": "C₄H₁₂NOSi* + H* → C₄H₁₃NOSi", "doubts": ["Some of these results are doubtful; see the notes after them."], "note": "In r²SCAN+rVV10 its top is crossed far faster than this, and the rate is set by the escape of what leaves.", "reaction_energy_with_the_by_product_adsorbed_eV": {"r²SCAN+rVV10": 0.38, "rev-vdW-DF2": 0.32, "optB88-vdW": 0.3, "HSE06-D3(BJ)": 0.41, "ωB97M-V": 0.39, "spread": "0.11 eV (29%)"}, "reaction_energy_with_the_by_product_in_the_gas_eV": {"r²SCAN+rVV10": 1.76, "rev-vdW-DF2": 1.56, "optB88-vdW": 1.81, "HSE06-D3(BJ)": 1.86, "ωB97M-V": 1.78, "spread": "0.30 eV (17%)"}, "vibrations": "calculated", "log10_rate_per_molecule_per_second": {"r²SCAN+rVV10": [-0.3, 3.5, 6.0], "rev-vdW-DF2": [2.1, 5.4, 7.7], "optB88-vdW": [-0.9, 3.0, 5.6], "HSE06-D3(BJ)": [-1.5, 2.5, 5.2], "ωB97M-V": [-0.5, 3.3, 5.9], "spread": [3.6, 2.9, 2.5]}, "notes_on_the_results": {"doubts": ["The layer is crowded, in that its weakest molecule gains 0.3 eV less than a lone one in r²SCAN+rVV10. Any one molecule's loss can relieve that, so a fast loss may only thin the layer."]}}, "loss_by_H₂O": {"equation": "C₄H₁₂NOSi* + H₂O → C₄H₁₃NOSi + OH*", "doubts": ["Some of these results are doubtful; see the notes after them."], "reaction_energy_with_the_by_product_in_the_gas_eV": {"r²SCAN+rVV10": 0.99, "rev-vdW-DF2": 0.95, "optB88-vdW": 1.17, "HSE06-D3(BJ)": 1.11, "ωB97M-V": 1.06, "spread": "0.22 eV (22%)"}, "vibrations": "calculated", "log10_rate_per_molecule_per_second": {"r²SCAN+rVV10": [-3.0, -1.5, -1.0], "rev-vdW-DF2": [-4.1, -2.9, -2.1], "optB88-vdW": [-5.1, -2.8, -1.9], "HSE06-D3(BJ)": [-4.5, -3.1, -2.3], "ωB97M-V": [-3.9, -2.5, -1.8], "spread": [2.1, 1.6, 1.3]}, "notes_on_the_results": {"doubts": ["The layer is crowded, in that its weakest molecule gains 0.3 eV less than a lone one in r²SCAN+rVV10. Any one molecule's loss can relieve that, so a fast loss may only thin the layer."]}}}}, "precursor_on_a_full_layer": {"Ru(0001)": {"note": "These take the layer as given, though r²SCAN+rVV10 doesn't show it to stay at 150 or 250 or 350 °C.", "cell": "1.57 nm², with 178 atoms in the slab and its layer, 2×2 k-points and a cutoff of 540 eV", "not_searched": ["The clean face's reaction AlMe₂(OiPr) → C₅H₁₂AlO* + H*, by C–H scission wasn't searched here.", "The products of an attack at the N that anchors the inhibitor, with a ligand going to the face's Ru didn't keep their bonds as DFT relaxed them."], "whole_molecule": {"held_by": "bonding of its Al to an inhibitor's N", "shortest_distances_Å": {"its Al to an inhibitor's N": 2.08}, "height_of_its_Al_above_the_undisturbed_layer's_highest_heavy_atom_Å": 0.6, "bader_charge_of_the_bound_molecule_e": 0.0, "binding_energy_eV": {"r²SCAN+rVV10": -1.27, "rev-vdW-DF2": -1.04, "optB88-vdW": -1.27, "spread": "0.23 eV (18%)"}, "vibrations": "estimated", "desorption": {"log10_prefactor_per_second_at_250_C": 20.1, "log10_rate_constant_per_second": {"r²SCAN+rVV10": [5.9, 8.6, 10.5], "rev-vdW-DF2": [8.6, 10.8, 12.3], "optB88-vdW": [5.9, 8.6, 10.4], "spread": [2.7, 2.2, 1.9]}}}}, "Al₂O₃": {"note": "These take the layer as given, though r²SCAN+rVV10 doesn't show it to stay at 250 or 350 °C.", "cell": "1.11 nm², with 145 atoms in the slab and its layer, 1×1 k-points and a cutoff of 540 eV", "not_searched": ["The clean face's reaction AlMe₂(OiPr) → AlC₅H₁₃O(H)*, with what it took from the face in brackets wasn't searched here."], "whole_molecule": {"held_by": "bonding of its Al to the face's O and hydrogen bonding of its O to the face's H", "shortest_distances_Å": {"its O to the face's H": 2.2, "its Al to the face's O": 1.85}, "height_of_its_Al_above_the_undisturbed_layer's_highest_heavy_atom_Å": -1.2, "bader_charge_of_the_bound_molecule_e": 0.03, "binding_energy_eV": {"r²SCAN+rVV10": -1.96, "rev-vdW-DF2": -1.68, "optB88-vdW": -1.98, "HSE06-D3(BJ)": -1.92, "ωB97M-V": -1.97, "spread": "0.30 eV (15%)"}, "vibrations": "estimated", "desorption": {"log10_prefactor_per_second_at_250_C": 21.0, "log10_rate_constant_per_second": {"r²SCAN+rVV10": [-1.1, 3.1, 6.0], "rev-vdW-DF2": [2.2, 5.8, 8.2], "optB88-vdW": [-1.4, 2.9, 5.8], "HSE06-D3(BJ)": [-0.7, 3.5, 6.3], "ωB97M-V": [-1.3, 3.0, 5.9], "spread": [3.6, 2.9, 2.4]}}}, "fastest_reaction_by_r²SCAN+rVV10_at_250_C": {"equation": "O–H* + AlMe₂(OiPr) → O–AlMe(OiPr)* + CH₄", "sort": "exchange of its Me with the face's O–H", "lengths_at_its_top_Å": {"O–H, parting": 1.09, "Al–C, parting": 2.24, "H–C, forming": 1.57, "Al–O, forming": 1.86}, "reaction_energy_with_the_by_product_in_the_gas_eV": {"r²SCAN+rVV10": -2.6, "rev-vdW-DF2": -2.35, "optB88-vdW": -2.6, "HSE06-D3(BJ)": -2.51, "ωB97M-V": -2.64, "spread": "0.29 eV (11%)"}, "desorption_barrier_of_the_by_product_eV": {"r²SCAN+rVV10": 0.31, "rev-vdW-DF2": 0.23, "optB88-vdW": 0.37, "HSE06-D3(BJ)": 0.28, "ωB97M-V": 0.36, "spread": "0.14 eV (45%)"}, "vibrations": "calculated and estimated", "log10_prefactor_per_second_at_250_C": 12.6}, "other_reactions": [{"equation": "O–H* + AlMe₂(OiPr) → O–AlMe₂* + iPrOH", "doubts": ["Some of these results are doubtful; see the notes after them."], "r²SCAN+rVV10": {"reaction_energy_with_the_by_product_in_the_gas_eV": -0.83}, "notes_on_the_results": {"doubts": ["Its product is a lower form that another search met, perhaps at another place, and no path to that form was searched."]}}, {"equation": "O–[C₄H₁₂NSi]* + AlMe₂(OiPr) → O–AlMe(OiPr)* + [C₄H₁₂NSi]Me, where the inhibitor's group is in square brackets", "r²SCAN+rVV10": {"reaction_energy_with_the_by_product_in_the_gas_eV": 0.14}}]}}, "precursor_on_a_layer_with_one_molecule_missing": {"Ru(0001)": {"note": "These take the layer as given, though r²SCAN+rVV10 doesn't show it to stay at 150 or 250 or 350 °C.", "cell": "1.57 nm², with 152 atoms in the slab and its layer, 2×2 k-points and a cutoff of 540 eV", "not_searched": ["No further reaction was searched, since in the learned potential the precursor reacts freely with the face itself."], "whole_molecule": {"held_by": "bonding of its Al to the face's Ru, bonding of its C to the face's Ru and bonding of its O to the face's Ru", "shortest_distances_Å": {"its C to the face's Ru": 2.28, "its Al to the face's Ru": 2.52}, "height_of_its_Al_above_the_undisturbed_layer's_highest_heavy_atom_Å": -2.6, "bader_charge_of_the_bound_molecule_e": 0.15, "binding_energy_eV": {"r²SCAN+rVV10": -2.37, "rev-vdW-DF2": -1.94, "optB88-vdW": -2.04, "spread": "0.43 eV (18%)"}, "vibrations": "estimated", "desorption": {"log10_prefactor_per_second_at_250_C": 20.8, "log10_rate_constant_per_second": {"r²SCAN+rVV10": [-6.5, -1.3, 2.3], "rev-vdW-DF2": [-1.4, 2.9, 5.7], "optB88-vdW": [-2.7, 1.8, 4.9], "spread": [5.1, 4.2, 3.4]}}}}, "Al₂O₃": {"note": "These take the layer as given, though r²SCAN+rVV10 doesn't show it to stay at 250 or 350 °C.", "cell": "1.11 nm², with 128 atoms in the slab and its layer, 1×1 k-points and a cutoff of 540 eV", "not_searched": ["The clean face's reaction AlMe₂(OiPr) → AlC₅H₁₃O(H)*, with what it took from the face in brackets wasn't searched here."], "whole_molecule": {"held_by": "bonding of its O to the face's Al and bonding of its Al to the face's O", "shortest_distances_Å": {"its Al to the face's O": 1.89, "its O to the face's Al": 1.88}, "height_of_its_Al_above_the_undisturbed_layer's_highest_heavy_atom_Å": -1.7, "bader_charge_of_the_bound_molecule_e": 0.01, "binding_energy_eV": {"r²SCAN+rVV10": -2.52, "rev-vdW-DF2": -2.2, "optB88-vdW": -2.53, "HSE06-D3(BJ)": -2.54, "ωB97M-V": -2.57, "spread": "0.37 eV (15%)"}, "vibrations": "estimated", "desorption": {"log10_prefactor_per_second_at_250_C": 20.4, "log10_rate_constant_per_second": {"r²SCAN+rVV10": [-8.2, -2.7, 1.0], "rev-vdW-DF2": [-4.5, 0.3, 3.5], "optB88-vdW": [-8.4, -2.9, 0.9], "HSE06-D3(BJ)": [-8.5, -3.0, 0.8], "ωB97M-V": [-8.8, -3.2, 0.5], "spread": [4.3, 3.5, 3.0]}}}, "fastest_reaction_by_r²SCAN+rVV10_at_250_C": {"equation": "O–H* + AlMe₂(OiPr) → O–AlMe(OiPr)* + CH₄", "sort": "exchange of its Me with the face's O–H", "lengths_at_its_top_Å": {"O–H, parting": 1.23, "Al–C, parting": 2.11, "H–C, forming": 1.4, "Al–O, forming": 1.76}, "reaction_energy_with_the_by_product_in_the_gas_eV": {"r²SCAN+rVV10": -3.31, "rev-vdW-DF2": -3.05, "optB88-vdW": -3.31, "HSE06-D3(BJ)": -3.32, "ωB97M-V": -3.36, "spread": "0.31 eV (9%)"}, "desorption_barrier_of_the_by_product_eV": {"r²SCAN+rVV10": 0.19, "rev-vdW-DF2": 0.18, "optB88-vdW": 0.25, "HSE06-D3(BJ)": 0.21, "ωB97M-V": 0.2, "spread": "0.07 eV (37%)"}, "vibrations": "estimated", "log10_prefactor_per_second_at_250_C": 12.3}, "other_reactions": [{"equation": "O–H* + AlMe₂(OiPr) → O–AlMe₂* + iPrOH", "r²SCAN+rVV10": {"reaction_energy_with_the_by_product_in_the_gas_eV": -1.09}}]}}, "comparison": {"about": "These are calculated steps on ideal slabs, and no forecast of whether or where a film grows, even where the methods agree. A rule that we built on such steps called 22 of 50 published cases of selective deposition rightly (44%), where always saying “no selectivity” gets 25. What follows comes from the same states as the rates above. The precursor's uptake is how often an empty site gains it for at least a second. Where the bound molecule stays that long, every collision is assumed to count, less any that a calculated saddle before that state turns back. Otherwise it's the collisions times the chance of its likeliest reaction that leaves its central atom there. It has a range where a product can fall back or carry that atom off, or where the whole molecule, if it ignored its neighbours, would fill most sites but leaves within a second, as the further step that uses that state up takes a second or no time. Where r²SCAN+rVV10 has a by-product leave within that second, its calculated exit is the further step, and gives no range. By our own criterion the inhibitor stays where a lone molecule takes the layer's form within 100 s at 100 Pa, and then can't return to the gas within a second. A form that loses an H to a metal, or an acidic one to a bare metallic nitride's N or a metal's adsorbed O (whose hop to the metal is assumed), stays instead unless it's over 0.2 eV uphill in free energy, with that H adsorbed or gone as H₂ at 0.1 Pa, and always where we lack the H's energy. The layer is then taken to be complete, unless heat removes one of its molecules, or takes one over the top of a scission on a metal (other than a β hydrogen's), within a second, which may only thin it, and the precursor then has no rate. Nor has it where a form that wouldn't last crosses such a top, or loses one of two fragments other than H, sooner than it returns to the gas. Otherwise, where no form stays the surface is taken to be clean, though a few molecules may still break there, and where only another form does, whose layer wasn't calculated, the precursor has no rate. A layer is full by our own cut-off on what a further molecule gains, and a missing molecule's site is as it was before the inhibitor came. Further bonds, cross-links and reactions of a molecule's leftover ligands are left out, and only a few sorts of loss were searched. A form that has given off a by-product is assumed not to return, though on a hydroxylated oxide it might, by taking a neighbouring OH's proton.", "the_inhibitor's_fate": {"Ru(0001)": {"note": "These leave out a possible way of decomposing, which wasn't searched.", "r²SCAN+rVV10": ["thins or decomposes", "thins or decomposes", "thins or decomposes"], "rev-vdW-DF2": ["thins or decomposes", "thins or decomposes", "thins or decomposes"], "optB88-vdW": ["thins or decomposes", "thins or decomposes", "thins or decomposes"]}, "Al₂O₃": {"r²SCAN+rVV10": ["stays", "thins or decomposes", "thins or decomposes"], "rev-vdW-DF2": ["thins or decomposes", "thins or decomposes", "thins or decomposes"], "optB88-vdW": ["stays", "thins or decomposes", "thins or decomposes"], "HSE06-D3(BJ)": ["stays", "thins or decomposes", "thins or decomposes"], "ωB97M-V": ["stays", "thins or decomposes", "thins or decomposes"]}}, "log10_of_the_precursor's_uptake_on_Ru(0001)_over_that_on_Al₂O₃": {"without the inhibitor": {"r²SCAN+rVV10": [0.0, 0.0, 0.0], "rev-vdW-DF2": [0.0, 0.0, 0.0], "optB88-vdW": [0.0, 0.0, 0.0], "spread": [0.0, 0.0, 0.0]}}, "at_250_C": {"the inhibitor": "By r²SCAN+rVV10, on Ru(0001) the inhibitor thins or decomposes, and on Al₂O₃ it thins or decomposes. On Ru(0001) heat breaks up a better-held molecule of the layer in very roughly 10^-11 s (C₆H₁₇N₂Si* → CH₂* + C₅H₁₅N₂Si*, -0.6 eV), though its fragments may rejoin. What that leaves can differ from the calculated gap. On Ru(0001) H₂O removes a better-held molecule of the layer in about 10^1 s (C₆H₁₇N₂Si* + H₂O → SiMe₂(NMe₂)₂ + OH*, +0.8 eV), which may only thin it, as it's crowded. What that leaves can differ from the calculated gap. On Al₂O₃ heat removes a better-held molecule of the layer in about 10^-3 s (C₄H₁₂NOSi* + H* → C₄H₁₃NOSi, +1.8 eV). What that leaves can differ from the calculated gap. On Al₂O₃ H₂O removes a better-held molecule of the layer in about 10^2 s (C₄H₁₂NOSi* + H₂O → C₄H₁₃NOSi + OH*, +1.0 eV), which may only thin it, as it's crowded. What that leaves can differ from the calculated gap.", "without the inhibitor": "By r²SCAN+rVV10, on Ru(0001) the precursor binds by 2.6 eV and stays, and is assumed to be taken up at every collision, which is an upper limit, as any barrier on its way in is left out. On Al₂O₃ the precursor binds by 2.7 eV and stays, and is assumed to be taken up at every collision, which is an upper limit, as any barrier on its way in is left out. Its calculated uptake is within tenfold on the two by all 3 methods. It's over 1 s⁻¹ on both by all 3 methods."}}, "run_times": {"about": "Measured hours of all the calculations that this pair draws on, most of which other records share. A card is a GPU.", "programs": ["dft", "dft", "PET-MAD-S 1.6.0", "simple-dftd3 1.7"], "r²SCAN+rVV10": {"core_hours": 1570.57}, "rev-vdW-DF2": {"core_hours": 202.2}, "optB88-vdW": {"core_hours": 173.72}, "HSE06-D3(BJ)": {"core_hours": 44.96, "card_hours": 0.16}, "ωB97M-V": {"core_hours": 159.73, "card_hours": 0.26}, "searches, and other runs": {"core_hours": 850.42, "card_hours": 0.31}}}